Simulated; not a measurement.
{"formula": "Ti3ZnN", "space_group": "Pm-3m", "property": "dilute substitutional solute", "of": {"solute": "O", "on_the_site_of": "N"}, "method": {"name": "r²SCAN supercell, relaxed in a fixed cell and corrected for its strain", "program": "dft", "known_error": "In pure non-magnetic metals, plain r²SCAN missed 22 measured heats of solution by 0.13 eV on average and up to 0.5, 32 changes of volume by 0.6 Å³ and up to 3.8, with transition metals' the worst, and 18 bindings with a vacancy by 0.07 eV and up to 0.2, and all three heats at saturation were 0.3 to 0.7 eV too high; no compound was checked."}, "notes": ["One atom of O took the place of one of N in a supercell of 60 atoms that repeats every 10.0 Å, and the atoms were relaxed in the fixed cell.", "Only the kinds of vacancy beside the solute were calculated, and the host's commonest may be another."], "structure": {"cell": {"a": 4.086}, "sites": [["Ti", "3c", 0, 0.5, 0.5], ["Zn", "1a", 0, 0, 0], ["N", "1b", 0.5, 0.5, 0.5]], "relaxed_in": "r²SCAN", "starting_structure": "a calculated one from the Alexandria database"}, "values": {"replaces": "N", "heat_of_solution_from_its_element_eV": -5.68, "chemical_potential_of_the_replaced_atom_for_that_heat_from_its_element_eV": -4.36, "heat_of_solution_at_saturation_eV": 0.29, "change_of_volume_Å3_per_solute_atom": -0.5, "strongest_binding_with_a_neighbouring_vacancy_that_is_not_rare_at_that_chemical_potential_eV": 0.07, "that_vacancy_is_of": "N"}, "ground_state": {"method": "r²SCAN", "program": "dft", "energy_above_hull_meV_per_atom": 23, "magnetic_order": "none"}, "notes_on_the_results": {"notes": ["Its heat of solution on N is −5.68 eV, counted from O₂ molecules, so dissolving it gives off heat. That is for the growth of the host that favours the solute most, with a chemical potential, counted from the element at 0 K, of −4.36 eV for N, in equilibrium with solid Ti₂N from the Materials Project and solid Ti₂Zn from the Materials Project. At saturation the heat on N is 0.29 eV, with chemical potentials, counted from the elements at 0 K, of −5.68 eV for O and −4.07 eV for N, in equilibrium with solid Ti₃ZnO from OQMD. That heat depends on how stable solid Ti₃ZnO really is, for which only a predicted structure was used. The higher the heat at saturation, the less dissolves there. The other elements' sites weren't calculated, and may be cheaper.", "Relaxing moves the nearest atoms: 6 Ti by 0.02 Å outwards. The O stays on the site, and as nearest neighbours has 6 Ti at 2.06 Å. By the cell's stress and the host's bulk modulus, each atom of O would shrink the crystal by 0.5 Å³, or 4% of a mean atom's volume. This state has no moments, and no run started with one on the solute.", "Its binding energy with a vacancy of N at 4.09 Å is 0.07 eV, so they attract. There the O, which is on N, moves 0.02 Å towards the empty site. With other neighbours it is 0.66 eV for Ti at 2.04 Å. Each is counted from the solute and the vacancy in cells of their own, with every cell corrected for its strain. A lone vacancy takes 0.32 eV on N and 1.97 eV on Ti, in the growth for which the heat of solution is given. A kind that takes over 0.3 eV more than the cheapest is rare, and its binding doesn't count. The binding of 0.07 eV is counted from cells with net moments of 5.4 μB for the pair, 5.7 for the lone vacancy and 0.0 for the lone O, which the real crystal may lack.", "No site between the atoms was calculated. Each cell was relaxed again after the O, or a lone vacancy's neighbour, had been pushed 0.3 Å off its place, so that no symmetry could hold it. That gained no more than 0.02 eV. A lower form may still have been missed. Zero-point motion and the entropy of vibrations are left out.", "The remaining notes are on the crystal's structure and ground state.", "The crystal lies 23 meV per atom above another structure of this formula, one from the Materials Project in space group Cmcm."]}, "run_times": {"this_property": ["Choice of a supercell: 3 s on 16 vCPUs (AMD EPYC).", "r²SCAN single point, 3 runs (5 atoms, 2,304 k-points): 27 to 29 s each on 4 vCPUs (Intel Xeon), summing to 83 s.", "r²SCAN single point, 10 runs: from 76 s (59 atoms, 3×3×3 k-mesh, spin-polarised) to 53 min (59 atoms, 192 k-points, spin-polarised) on 16 vCPUs, summing to 1.8 h.", "r²SCAN relaxation in a fixed cell, 18 runs (3×3×3 k-mesh): from 47 s (60 atoms, 5 steps) to 11 min (59 atoms, spin-polarised, 5 steps) on 16 vCPUs, summing to 61 min.", "Together these used 45 vCPU-hours.", "Its runs, timed or not, include those on the perfect crystal, but not any shared ones behind its elements' energies and its competing phases."]}}